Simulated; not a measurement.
{"formula": "BaSnO3", "space_group": "Pm-3m", "property": "vacancy", "of": {"defect": "Ba vacancy", "charge": 0}, "method": {"name": "r²SCAN supercell, relaxed in a fixed cell", "program": "dft", "known_error": "In 25 pure metals the vacancy's energy was 0.3 eV from the measured one on average and up to 1.1 eV off, and five vacancies other than O's in compounds with a gap were 0.2 to 1.1 eV too low; no alloy or metallic compound was checked, and of magnetic compounds only two oxides, whose O vacancies were 0.3 and 0.9 eV too high."}, "notes": ["It is in a supercell of 60 atoms that repeats every 10.1 Å.", "In the compound the chemical potential of Ba is at most its element's, and wherever it is lower, the vacancy costs less by as much.", "Only the neutral defect was calculated, though in a crystal with a gap a charged one may cost less.", "The values leave out spin–orbit coupling.", "The remaining notes are on the crystal's structure and ground state.", "The gap of an oxide of Zn, Cd, In or tetravalent Sn in r²SCAN is often half the real one."], "caution": "Some of these results are doubtful; see the notes after them.", "values": {"formation_energy_with_its_atom_put_in_its_element_eV": 9.87, "the_same_with_no_atom_moved_eV": 10.76, "element_as": "bcc Ba (space group Im-3m)", "change_of_net_moment_muB": null}, "structure": {"cell": {"a": 4.131}, "sites": [["Ba", "1a", 0, 0, 0], ["Sn", "1b", 0.5, 0.5, 0.5], ["O", "3c", 0, 0.5, 0.5]], "relaxed_in": "r²SCAN", "starting_structure": "a measured one from the Crystallography Open Database"}, "ground_state": {"method": "r²SCAN", "program": "dft", "energy_above_hull_meV_per_atom": 0, "magnetic_order": "none"}, "notes_on_the_results": {"notes": ["Relaxing moves the nearest atoms: 12 O by 0.11 Å outwards.", "It has a moment of 1.73 μB. This cell's electrons don't divide between the spins in whole numbers, as a lone defect's would, so its moment is unsure. The crystal's gap in r²SCAN is 1.57 eV, and the vacancy leaves 2.0 holes in the valence band or near it. Electrons or holes crowd the band of so small a cell, and an estimate of that, 0.09 eV, has been taken off the energy.", "Many real oxides, nitrides and halides trap a hole on one or two anions beside a cation's vacancy, and a functional without exact exchange tends to spread it. So such a vacancy's empty levels may lie much deeper in the gap, and nothing here shows that it is a shallow acceptor.", "A learned potential (PET-OMat) gave DFT its first guess, and found no other low minimum by pushing the atoms around this vacancy. A further starting structure for DFT had a new bond between two of the vacancy's anions. That gave no clearly lower form. Also relaxed: the same site from a starting structure with bonded anions, 1.20 eV higher (its largest move is O's 1.56 Å and its shortest new contact is O–O at 1.52 Å)."]}, "run_times": {"this_property": ["The learned potential PET-OMat, relaxations of a supercell with a vacancy (59 atoms, 1 defect position): 28 s on 16 vCPUs (Intel Xeon).", "r²SCAN relaxation in a fixed cell, 4 runs (8 k-points): from 12 s (59 atoms, 4 steps) to 36 s (59 atoms, 9 steps) on 16 vCPUs (AMD EPYC), summing to 88 s.", "r²SCAN single point, 6 runs (59 atoms, spin-polarised): from 20 s (8 k-points) to 40 s (3×3×3 k-mesh) on 16 vCPUs (AMD EPYC), summing to 2.7 min.", "r²SCAN single point, 2 runs (5 atoms): 9 s (96 k-points) and 13 s (324 k-points) on 4 vCPUs (AMD EPYC).", "Together these used 75 vCPU-minutes.", "Its runs, timed or not, include those on the perfect crystal, but not any shared ones behind its element's energy."]}}